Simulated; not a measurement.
{"material": "amorphous Si₀.₈Ti₀.₂O₂ on monolayer MoTe₂", "family": "amorphous insulators on monolayer channels", "design": {"channel": "MoTe2", "host": "Si", "guest": "Ti", "share": 0.2, "nitrogen": 0}, "what": "one periodic stack of amorphous Si₀.₈Ti₀.₂O₂ and monolayer MoTe₂, with two interfaces", "formula": "Mo12Ti10H8O104Si40Te24", "method": "A stack is periodic, with one perfect trigonal prismatic sheet of 12 formula units between the two faces of a film of the insulator. The film was melted and quenched alone by the learned potential PET-MAD, with every mass set to 25 u, and four hydrogens on each face, which extra anions balance (two H₂O in an oxide). Restraints kept it within 21 Å, the anions apart, and each hydrogen on an anion near its face. That potential, with D3's dispersion, laid the sheet on the film and set the stack's height. Then r²SCAN+rVV10 relaxed its atoms for up to about eight steps at Γ, and r²SCAN at one other k-point lined up the sheet and the film's middle by the potentials at their atoms. The insulator's edges are medians over 6 cells of the glass alone, which PET-MAD quenched and r²SCAN relaxed. They are from PBE0 with 1/ε∞ of exact exchange, in one snapshot of PET-MAD's zero-point and 300 K vibrations. The sheet is cut from the 2H crystal, as r²SCAN+rVV10 relaxes that. Its edges are the free sheet's in HSE06, each moved as spin–orbit coupling moves r²SCAN's. The code is our DFT code, but for the crystal, the spin–orbit shifts and the glass's ε∞, which are VASP's.", "check_against_measurements": {"summary": "This method failed its check, against 20 barriers for holes by photoemission on MoS₂ and WS₂ of one or more layers. A change of insulator was 1.31 eV off (root mean square), where 0.5 was allowed and predicting no change gives 1.28. The values were 1.0 eV off, and the worst, one each of TiO₂ and ZnO, 2.5 eV. Three changes of channel on silica were 0.95 eV off, against 0.57. Six conduction edges by internal photoemission were from 0.4 eV too low to 1.4 eV too high. These figures are from before hydrogen was tethered to the anions in the melt. The channel's gap, which the barrier for electrons subtracts, is unchecked, as are the density, the permittivity and the bonds.", "properties": {}}, "caveats": ["The barriers rest on the dipoles of the film's faces, which the potential and the assumed amount of hydrogen set, and the standard errors leave that out. The potential feels no long-range field, and nothing keeps a film unpolarised. So a stack's barriers are for the film's middle, between faces whose own can differ by 2 eV. An insulator that is grown on a sheet may meet it quite differently, and its screening of the sheet's gap isn't included.", "A stack has a gap if r²SCAN gives it over 0.3 eV at its one k-point. The others are averaged in, and the mean is unsound if they are the majority.", "By our own rule, a cell is partly crystallised if its cations' strongest Bragg peak is over half a perfect crystal's. Glassy ones have 0.15 to 0.4 of it, and some lie between.", "The hybrid's gaps of these glasses can miss those of real films by about 2 eV either way. Silica's is 9.9 eV against a measured 8.9 (Afanas'ev and Stesmans, 2000).", "The quick quench leaves defects in some films, such as molecules of water, or silicon with under four anions."], "against_photoemission": "This very pair wasn't compared. In the check's SiO₂ on multilayer MoTe₂, the insulator's conduction edge over the channel's valence edge is 0.28 eV below one group's measured value. This design may miss by another amount.", "this_stack": {"electron_barrier_ev": 2.364, "hole_barrier_ev": 4.022, "r2scan_gap_at_one_k_point_ev": 0.491}, "mean_of_all_stacks": {"electron_barrier_ev": 1.187, "hole_barrier_ev": 5.197, "percent_with_a_gap": 50.0}, "partly_crystallised": false, "strongest_bragg_peak_of_the_cations": 0.213, "closest_pair_across_without_hydrogen": {"atoms": "Te–O", "angstrom": 2.01}, "hydrogens_on_no_anion": 0, "oxygens_with_two_or_more_hydrogens": 1, "silicons_with_under_four_anions": 1, "quench_ps": 13.8, "structure_from_learned_potential": {"lattice_angstrom": [[12.271, 0.0, 0.0], [-6.135, 10.627, 0.0], [0.0, 0.0, 27.66]], "sites_fractional": [["Mo", 0.1432, 0.6415, 0.0593], ["Te", 0.809, 0.3064, 0.9958], ["Te", 0.8128, 0.3089, 0.1257], ["Mo", 0.3109, 0.9764, 0.0602], ["Te", 0.9771, 0.6417, 0.9949], ["Te", 0.9791, 0.6427, 0.1257], ["Mo", 0.1449, 0.1422, 0.0602], ["Te", 0.8096, 0.8079, 0.997], ["Te", 0.8129, 0.8091, 0.1264], ["Mo", 0.3114, 0.4755, 0.0597], ["Te", 0.9766, 0.1393, 0.9951], ["Te", 0.9784, 0.1428, 0.1256], ["Mo", 0.478, 0.8088, 0.0608], ["Te", 0.1438, 0.4742, 0.9946], ["Te", 0.1413, 0.4727, 0.1225], ["Mo", 0.478, 0.3088, 0.0611], ["Te", 0.1443, 0.9754, 0.9954], ["Te", 0.1442, 0.9754, 0.1256], ["Mo", 0.6443, 0.6425, 0.0614], ["Te", 0.312, 0.3082, 0.9952], ["Te", 0.3107, 0.3094, 0.1253], ["Mo", 0.8107, 0.975, 0.0614], ["Te", 0.4789, 0.6428, 0.9956], ["Te", 0.4771, 0.642, 0.1255], ["Mo", 0.6443, 0.1413, 0.0614], ["Te", 0.312, 0.8097, 0.9952], ["Te", 0.3093, 0.8083, 0.1246], ["Mo", 0.8124, 0.4754, 0.0604], ["Te", 0.4786, 0.1426, 0.9959], ["Te", 0.4766, 0.1411, 0.1259], ["Mo", 0.9782, 0.8083, 0.0606], ["Te", 0.644, 0.4761, 0.9965], ["Te", 0.646, 0.4756, 0.1258], ["Mo", 0.9759, 0.306, 0.0592], ["Te", 0.6451, 0.9753, 0.9964], ["Te", 0.6435, 0.9742, 0.1268], ["Si", 0.2339, 0.5109, 0.8105], ["O", 0.4313, 0.5332, 0.4694], ["O", 0.4616, 0.8573, 0.7721], ["Si", 0.9119, 0.1728, 0.3801], ["O", 0.5709, 0.056, 0.8877], ["O", 0.8064, 0.297, 0.2515], ["Si", 0.8936, 0.9835, 0.847], ["O", 0.308, 0.6117, 0.4128], ["O", 0.4165, 0.6476, 0.6018], ["O", 0.9707, 0.9345, 0.596], ["O", 0.5014, 0.4249, 0.389], ["O", 0.9332, 0.0893, 0.3395], ["O", 0.8693, 0.5693, 0.4981], ["Si", 0.9272, 0.7691, 0.3927], ["O", 0.4942, 0.7998, 0.2468], ["O", 0.9477, 0.2051, 0.7397], ["Si", 0.9238, 0.8791, 0.6506], ["O", 0.0704, 0.6216, 0.445], ["Si", 0.7365, 0.1951, 0.6241], ["O", 0.8388, 0.5269, 0.8038], ["O", 0.8259, 0.9282, 0.6662], ["O", 0.3999, 0.0635, 0.5009], ["O", 0.3931, 0.5397, 0.6936], ["O", 0.6597, 0.5879, 0.4914], ["O", 0.6524, 0.0699, 0.2902], ["Si", 0.9241, 0.098, 0.4808], ["O", 0.2481, 0.8152, 0.8162], ["O", 0.5543, 0.2782, 0.5453], ["O", 0.1762, 0.9851, 0.8015], ["O", 0.3651, 0.8283, 0.6355], ["Si", 0.812, 0.6607, 0.4928], ["Ti", 0.9589, 0.7998, 0.2553], ["Si", 0.4374, 0.1119, 0.3615], ["O", 0.0467, 0.9418, 0.6849], ["O", 0.5837, 0.8432, 0.6488], ["O", 0.719, 0.8835, 0.3182], ["Si", 0.5777, 0.3033, 0.603], ["O", 0.8797, 0.1687, 0.5187], ["O", 0.8994, 0.9687, 0.5051], ["O", 0.6, 0.488, 0.8392], ["O", 0.7524, 0.4116, 0.8951], ["O", 0.0293, 0.374, 0.5744], ["O", 0.3136, 0.1996, 0.5471], ["Si", 0.3144, 0.2492, 0.6015], ["O", 0.2683, 0.9704, 0.6583], ["Si", 0.5783, 0.6399, 0.4641], ["Si", 0.3903, 0.2989, 0.4122], ["O", 0.5279, 0.2409, 0.8629], ["Ti", 0.2347, 0.8426, 0.3099], ["O", 0.2604, 0.8041, 0.7208], ["O", 0.7691, 0.4199, 0.3193], ["O", 0.2139, 0.7417, 0.3654], ["O", 0.9291, 0.3987, 0.4943], ["Ti", 0.369, 0.6702, 0.353], ["Ti", 0.5043, 0.3511, 0.7982], ["O", 0.9188, 0.9224, 0.2718], ["O", 0.0752, 0.8225, 0.4033], ["O", 0.5909, 0.7678, 0.4879], ["O", 0.8632, 0.7466, 0.4454], ["Ti", 0.8212, 0.5618, 0.6499], ["O", 0.2078, 0.3344, 0.7259], ["O", 0.4609, 0.4036, 0.7439], ["O", 0.8559, 0.0846, 0.4291], ["Si", 0.9544, 0.8311, 0.8705], ["O", 0.283, 0.6145, 0.2047], ["O", 0.5042, 0.075, 0.7973], ["O", 0.7982, 0.4993, 0.7107], ["O", 0.8505, 0.6908, 0.8865], ["O", 0.8516, 0.7499, 0.5397], ["O", 0.2946, 0.3701, 0.6041], ["O", 0.0748, 0.1834, 0.4735], ["Si", 0.9087, 0.303, 0.5384], ["O", 0.2435, 0.6252, 0.7782], ["O", 0.569, 0.2041, 0.3369], ["Si", 0.2186, 0.1227, 0.7799], ["Si", 0.4656, 0.7947, 0.6119], ["O", 0.8751, 0.638, 0.364], ["O", 0.4347, 0.2777, 0.4647], ["O", 0.6882, 0.4463, 0.6151], ["O", 0.836, 0.3314, 0.7624], ["O", 0.2391, 0.5384, 0.868], ["Si", 0.7767, 0.4232, 0.7598], ["O", 0.4961, 0.9175, 0.4728], ["Si", 0.7849, 0.5574, 0.3187], ["Ti", 0.3148, 0.5096, 0.6352], ["Si", 0.3155, 0.5616, 0.4656], ["Ti", 0.7266, 0.2468, 0.3138], ["Si", 0.8667, 0.884, 0.5529], ["O", 0.2524, 0.1195, 0.724], ["O", 0.3485, 0.6762, 0.5032], ["O", 0.4555, 0.5886, 0.3401], ["O", 0.0913, 0.8419, 0.8747], ["O", 0.3458, 0.0008, 0.325], ["Si", 0.9914, 0.5521, 0.4933], ["Si", 0.4869, 0.8052, 0.5056], ["O", 0.4752, 0.8368, 0.3466], ["O", 0.3521, 0.4975, 0.7917], ["Ti", 0.0689, 0.5272, 0.5978], ["O", 0.7358, 0.0645, 0.6183], ["Si", 0.1565, 0.7555, 0.4169], ["O", 0.6924, 0.0814, 0.7474], ["O", 0.8126, 0.2494, 0.675], ["O", 0.4599, 0.0516, 0.4101], ["Si", 0.3056, 0.7747, 0.7714], ["O", 0.6578, 0.5678, 0.3248], ["O", 0.8566, 0.7265, 0.6521], ["O", 0.846, 0.6321, 0.2683], ["O", 0.3394, 0.0106, 0.8711], ["O", 0.4755, 0.0085, 0.7035], ["Si", 0.1933, 0.0421, 0.6745], ["O", 0.3411, 0.2236, 0.8093], ["Si", 0.5593, 0.5614, 0.3641], ["Si", 0.7249, 0.9299, 0.6283], ["O", 0.9982, 0.8137, 0.1955], ["O", 0.0477, 0.2927, 0.3965], ["O", 0.2658, 0.8519, 0.4528], ["Si", 0.1449, 0.3053, 0.4388], ["Si", 0.4049, 0.9727, 0.4589], ["O", 0.3611, 0.1825, 0.3774], ["Si", 0.3432, 0.904, 0.6784], ["O", 0.2814, 0.6258, 0.2965], ["Si", 0.4253, 0.2034, 0.5136], ["O", 0.1063, 0.3765, 0.8011], ["O", 0.8252, 0.2259, 0.3593], ["O", 0.1029, 0.153, 0.7873], ["O", 0.9102, 0.8692, 0.8195], ["O", 0.6276, 0.3335, 0.771], ["Si", 0.3554, 0.4439, 0.7379], ["O", 0.9519, 0.548, 0.6296], ["Si", 0.8696, 0.9423, 0.3234], ["O", 0.204, 0.138, 0.633], ["O", 0.9031, 0.8692, 0.3645], ["Si", 0.4852, 0.0928, 0.8539], ["O", 0.1871, 0.4291, 0.4731], ["Ti", 0.5933, 0.909, 0.2979], ["Si", 0.2151, 0.9139, 0.8405], ["Si", 0.0873, 0.2665, 0.7628], ["O", 0.7415, 0.8732, 0.5777], ["O", 0.4481, 0.2842, 0.6267], ["Si", 0.3422, 0.7161, 0.2491], ["O", 0.7958, 0.2784, 0.5757], ["Si", 0.8203, 0.2132, 0.7306], ["O", 0.2653, 0.31, 0.4147], ["O", 0.6063, 0.1986, 0.628], ["O", 0.1869, 0.5412, 0.6405], ["O", 0.6206, 0.6646, 0.4079], ["O", 0.094, 0.8369, 0.2945], ["Ti", 0.7592, 0.5381, 0.856], ["O", 0.0833, 0.6084, 0.5406], ["O", 0.2859, 0.8111, 0.2515], ["O", 0.9475, 0.947, 0.8988], ["Si", 0.5394, 0.0065, 0.7543], ["O", 0.508, 0.8611, 0.5599], ["O", 0.0724, 0.3969, 0.2404], ["H", 0.9804, 0.3555, 0.2426], ["H", 0.8243, 0.3825, 0.2477], ["H", 0.2071, 0.5389, 0.2162], ["H", 0.1001, 0.4101, 0.2736], ["H", 0.8199, 0.3933, 0.8926], ["H", 0.6109, 0.2919, 0.8782], ["H", 0.3038, 0.6197, 0.8788], ["H", 0.6333, 0.0426, 0.8721]]}, "structure_after_r2scan": {"lattice_angstrom": [[12.271, 0.0, 0.0], [-6.135, 10.627, 0.0], [0.0, 0.0, 27.66]], "sites_fractional": [["Mo", 0.1274, 0.6265, 0.061], ["Te", 0.7903, 0.2874, 0.9967], ["Te", 0.7911, 0.2906, 0.1267], ["Mo", 0.2917, 0.9522, 0.0632], ["Te", 0.959, 0.6241, 0.9962], ["Te", 0.9572, 0.6184, 0.1259], ["Mo", 0.1117, 0.1195, 0.0631], ["Te", 0.7928, 0.7914, 0.9979], ["Te", 0.79, 0.7901, 0.1266], ["Mo", 0.2945, 0.4584, 0.0621], ["Te", 0.9593, 0.1243, 0.9944], ["Te", 0.9556, 0.1256, 0.131], ["Mo", 0.4615, 0.7937, 0.062], ["Te", 0.1249, 0.4551, 0.997], ["Te", 0.1229, 0.4552, 0.1246], ["Mo", 0.4525, 0.2807, 0.0629], ["Te", 0.1246, 0.9568, 0.9986], ["Te", 0.1196, 0.949, 0.1311], ["Mo", 0.6239, 0.6245, 0.0616], ["Te", 0.2871, 0.2856, 0.9983], ["Te", 0.2875, 0.2876, 0.127], ["Mo", 0.8014, 0.9652, 0.0623], ["Te", 0.4583, 0.6248, 0.9967], ["Te", 0.4606, 0.6253, 0.1271], ["Mo", 0.6233, 0.1242, 0.0621], ["Te", 0.2936, 0.7919, 0.996], ["Te", 0.2925, 0.7876, 0.1274], ["Mo", 0.7914, 0.4551, 0.0607], ["Te", 0.4556, 0.1191, 0.9966], ["Te", 0.4581, 0.12, 0.129], ["Mo", 0.9593, 0.7902, 0.0624], ["Te", 0.6192, 0.4526, 0.9978], ["Te", 0.6222, 0.4536, 0.1263], ["Mo", 0.9568, 0.2844, 0.0614], ["Te", 0.629, 0.9591, 0.9975], ["Te", 0.6293, 0.9601, 0.1273], ["Si", 0.2381, 0.5102, 0.8099], ["O", 0.4346, 0.5343, 0.4709], ["O", 0.4656, 0.8604, 0.7703], ["Si", 0.9174, 0.1809, 0.3801], ["O", 0.5646, 0.0489, 0.8865], ["O", 0.8083, 0.2907, 0.2522], ["Si", 0.8925, 0.977, 0.8427], ["O", 0.3146, 0.6069, 0.4098], ["O", 0.4082, 0.6433, 0.599], ["O", 0.9745, 0.9419, 0.5955], ["O", 0.5151, 0.426, 0.385], ["O", 0.9315, 0.0929, 0.3392], ["O", 0.8785, 0.5789, 0.5002], ["Si", 0.9353, 0.7775, 0.3931], ["O", 0.4896, 0.8027, 0.2489], ["O", 0.9492, 0.2062, 0.7386], ["Si", 0.9253, 0.8883, 0.65], ["O", 0.0824, 0.6365, 0.4482], ["Si", 0.7369, 0.1988, 0.6228], ["O", 0.8398, 0.5248, 0.8049], ["O", 0.8272, 0.938, 0.6644], ["O", 0.4201, 0.0809, 0.4984], ["O", 0.3979, 0.5407, 0.6928], ["O", 0.6628, 0.5889, 0.492], ["O", 0.6557, 0.073, 0.2953], ["Si", 0.9385, 0.1082, 0.4797], ["O", 0.2499, 0.816, 0.8139], ["O", 0.5633, 0.2932, 0.5449], ["O", 0.1739, 0.9834, 0.8004], ["O", 0.3674, 0.8293, 0.6342], ["Si", 0.8154, 0.6645, 0.4928], ["Ti", 0.9801, 0.8208, 0.2541], ["Si", 0.4486, 0.1208, 0.3612], ["O", 0.0471, 0.9502, 0.6849], ["O", 0.5829, 0.8328, 0.646], ["O", 0.7222, 0.8822, 0.3154], ["Si", 0.5839, 0.3168, 0.6028], ["O", 0.9047, 0.1833, 0.5196], ["O", 0.9096, 0.9768, 0.5033], ["O", 0.5995, 0.4857, 0.8378], ["O", 0.7457, 0.4081, 0.8961], ["O", 0.0331, 0.3853, 0.5781], ["O", 0.3208, 0.2024, 0.5471], ["Si", 0.318, 0.2535, 0.6009], ["O", 0.2632, 0.9649, 0.6577], ["Si", 0.5811, 0.6405, 0.4646], ["Si", 0.3997, 0.3076, 0.4109], ["O", 0.5266, 0.2391, 0.862], ["Ti", 0.2404, 0.8503, 0.3122], ["O", 0.2625, 0.8007, 0.7192], ["O", 0.787, 0.4342, 0.3155], ["O", 0.2154, 0.7543, 0.3677], ["O", 0.9407, 0.4098, 0.4956], ["Ti", 0.3833, 0.6674, 0.3515], ["Ti", 0.5047, 0.3481, 0.7976], ["O", 0.929, 0.9294, 0.2727], ["O", 0.0812, 0.8374, 0.4086], ["O", 0.5953, 0.7698, 0.4878], ["O", 0.8582, 0.7416, 0.4431], ["Ti", 0.8246, 0.572, 0.6514], ["O", 0.2102, 0.3342, 0.7239], ["O", 0.4614, 0.3987, 0.7424], ["O", 0.8637, 0.0966, 0.4298], ["Si", 0.9518, 0.8266, 0.8683], ["O", 0.2789, 0.6114, 0.2074], ["O", 0.5017, 0.0755, 0.7959], ["O", 0.7983, 0.5061, 0.7117], ["O", 0.8461, 0.6888, 0.8864], ["O", 0.855, 0.7581, 0.5383], ["O", 0.2901, 0.3693, 0.6031], ["O", 0.0883, 0.1862, 0.4687], ["Si", 0.9194, 0.3125, 0.5393], ["O", 0.2524, 0.6272, 0.7782], ["O", 0.5756, 0.2188, 0.3343], ["Si", 0.2197, 0.1218, 0.779], ["Si", 0.4641, 0.7913, 0.6101], ["O", 0.9007, 0.6537, 0.3612], ["O", 0.4383, 0.2927, 0.4654], ["O", 0.6951, 0.4594, 0.6146], ["O", 0.8415, 0.3369, 0.7593], ["O", 0.241, 0.5355, 0.8674], ["Si", 0.7779, 0.4251, 0.7597], ["O", 0.5075, 0.9255, 0.4718], ["Si", 0.8065, 0.573, 0.3169], ["Ti", 0.3133, 0.5087, 0.6356], ["Si", 0.32, 0.5636, 0.4641], ["Ti", 0.7341, 0.2555, 0.3143], ["Si", 0.8727, 0.8931, 0.5515], ["O", 0.2575, 0.1197, 0.7235], ["O", 0.3518, 0.6825, 0.499], ["O", 0.4695, 0.5884, 0.335], ["O", 0.0875, 0.8338, 0.8717], ["O", 0.3568, 0.0082, 0.3248], ["Si", 0.0016, 0.5631, 0.4958], ["Si", 0.4913, 0.8089, 0.5038], ["O", 0.482, 0.8365, 0.3483], ["O", 0.3541, 0.4936, 0.7908], ["Ti", 0.0756, 0.5385, 0.6015], ["O", 0.7168, 0.0595, 0.6185], ["Si", 0.1641, 0.7707, 0.42], ["O", 0.6931, 0.0869, 0.7454], ["O", 0.8196, 0.2509, 0.6724], ["O", 0.4777, 0.0602, 0.4081], ["Si", 0.3098, 0.7754, 0.7702], ["O", 0.6823, 0.5867, 0.3256], ["O", 0.857, 0.7357, 0.652], ["O", 0.8686, 0.6558, 0.2668], ["O", 0.3363, 0.0094, 0.8696], ["O", 0.4744, 0.0101, 0.7021], ["Si", 0.1953, 0.0435, 0.674], ["O", 0.3402, 0.2221, 0.8092], ["Si", 0.5723, 0.5653, 0.3625], ["Si", 0.7225, 0.9322, 0.6266], ["O", 0.0376, 0.8502, 0.1912], ["O", 0.056, 0.2989, 0.3941], ["O", 0.2783, 0.8688, 0.4535], ["Si", 0.155, 0.3119, 0.4357], ["Si", 0.4205, 0.9855, 0.4577], ["O", 0.3676, 0.1843, 0.3798], ["Si", 0.3431, 0.9029, 0.6773], ["O", 0.2817, 0.6266, 0.2993], ["Si", 0.4356, 0.2159, 0.5128], ["O", 0.11, 0.3769, 0.7994], ["O", 0.8329, 0.2378, 0.3605], ["O", 0.1041, 0.1525, 0.7853], ["O", 0.9061, 0.8599, 0.8165], ["O", 0.6293, 0.3316, 0.77], ["Si", 0.3583, 0.4422, 0.7366], ["O", 0.9558, 0.5582, 0.6318], ["Si", 0.8723, 0.9465, 0.3238], ["O", 0.2104, 0.1406, 0.6325], ["O", 0.9071, 0.8762, 0.3656], ["Si", 0.4828, 0.0912, 0.8531], ["O", 0.191, 0.4312, 0.472], ["Ti", 0.5957, 0.9114, 0.2989], ["Si", 0.2133, 0.9114, 0.8389], ["Si", 0.0895, 0.2668, 0.761], ["O", 0.748, 0.8853, 0.5753], ["O", 0.4539, 0.2971, 0.6261], ["Si", 0.3379, 0.7145, 0.2509], ["O", 0.798, 0.2763, 0.5734], ["Si", 0.8234, 0.2164, 0.7286], ["O", 0.2791, 0.3273, 0.4102], ["O", 0.6132, 0.2134, 0.6282], ["O", 0.1887, 0.5439, 0.6453], ["O", 0.6191, 0.6639, 0.4079], ["O", 0.1028, 0.8569, 0.297], ["Ti", 0.7573, 0.5358, 0.8563], ["O", 0.0916, 0.6178, 0.5436], ["O", 0.2787, 0.8074, 0.2538], ["O", 0.9484, 0.9465, 0.8947], ["Si", 0.54, 0.01, 0.7529], ["O", 0.5079, 0.8606, 0.5586], ["O", 0.079, 0.4051, 0.2488], ["H", 0.9874, 0.3546, 0.2497], ["H", 0.8317, 0.3768, 0.2451], ["H", 0.2026, 0.5351, 0.2186], ["H", 0.1059, 0.4273, 0.2819], ["H", 0.8132, 0.3893, 0.8953], ["H", 0.6091, 0.2913, 0.8781], ["H", 0.2932, 0.6204, 0.8787], ["H", 0.6287, 0.0369, 0.8717]]}, "definitions": "The barrier for holes is the channel's valence edge less the insulator's, and that for electrons is the insulator's conduction edge less the channel's. By our own rule, the glass's valence edge passes over one filled level for every 20 anions, which in oxides usually puts it 0.2 to 0.7 eV under the highest, and with nitrogen can put it further. Its conduction edge passes over up to as many empty levels that are spread over fewer than ten atoms.", "run_times": ["r²SCAN and HSE06 on the channel in our DFT code, 2 runs (3 to 12 atoms): 17 to 235 s each on 16 vCPUs (AMD EPYC, Intel Xeon).", "melt, quench and vibrations of the glass with PET-MAD, 6 runs (120 atoms): 1,881 to 2,859 s each on 4 vCPUs (AMD EPYC).", "r²SCAN relaxation of the glass in our DFT code, 6 runs (120 atoms): 203 to 392 s each on 16 vCPUs (AMD EPYC).", "levels of the glass in our DFT code, once with HSE06 and twice with dielectric-dependent PBE0, 6 runs (120 atoms): 291 to 526 s each on 16 vCPUs (AMD EPYC, Intel Xeon).", "melt and quench of the film with PET-MAD, 16 runs (162 atoms): 2,437 to 8,293 s each on 4 vCPUs (AMD EPYC).", "relaxation of the sheet on the film with PET-MAD and D3, 16 runs (198 atoms): 532 to 1,060 s each on 4 vCPUs (AMD EPYC).", "r²SCAN+rVV10 relaxation of the stack in our DFT code, 16 runs (198 atoms): 106 to 205 s each on 16 vCPUs (AMD EPYC, Intel Xeon)."]}